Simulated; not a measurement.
{"material": "amorphous Co₅₁Cr₃₄B₁₅", "nominal_atomic_percent": {"B": 15.0, "Co": 51.0, "Cr": 34.0}, "how_its_cells_were_made": "The learned potential PET-OMat-S 1.0 cooled 4 melts of about 100 atoms (starting temperature 2500 to 2700 K) at 68 to 74 K/ps, with its pressure corrected to DFT's, to 45% of their starting temperature, and then to 300 K in a few ps. VASP, in r²SCAN at one k-point, with collinear spin from a ferromagnetic start, then relaxed each glass's atoms and volume at 0 K. So fast a quench leaves more disorder than a real glass has, and the composition may really crystallise or unmix.", "cell": "Number 2 of 4. One cell's values scatter about the glass's.", "atoms_in_the_cell": {"B": 15, "Co": 51, "Cr": 34}, "structure": {"method": "A learned potential's quench, relaxed in r²SCAN by VASP.", "cubic_cell_side_angstrom": 10.234, "positions_angstrom": {"B": [[5.42, 2.07, 6.01], [1.58, 6.23, 4.32], [9.86, 8.2, 7.86], [6.06, 0.64, 3.12], [2.58, 0.97, 7.92], [10.03, 1.8, 8.95], [9.67, 4.81, 1.46], [7.93, 9.75, 10.05], [5.18, 6.61, 1.59], [0.63, 2.03, 0.21], [3.1, 1.45, 2.63], [7.99, 5.65, 8.92], [4.39, 8.26, 6.34], [9.73, 2.36, 3.58], [6.97, 9.97, 7.04]], "Co": [[1.16, 0.23, 9.08], [8.34, 7.79, 4.04], [0.72, 1.48, 6.82], [3.02, 5.67, 1.22], [0.52, 8.09, 4.65], [3.49, 3.83, 9.95], [0.65, 4.28, 7.25], [4.67, 9.13, 4.48], [2.11, 4.57, 5.28], [8.55, 4.43, 3.33], [8.8, 7.19, 6.45], [6.43, 0.08, 8.95], [2.89, 7.68, 5.04], [3.44, 5.64, 3.48], [1.77, 7.31, 2.66], [8.51, 4.92, 7.05], [3.42, 6.89, 7.59], [6.58, 0.52, 5.03], [2.39, 9.75, 3.37], [1.71, 2.71, 8.74], [1.35, 3.85, 0.76], [1.49, 7.85, 8.87], [6.85, 3.94, 8.95], [6.94, 0.51, 1.3], [5.44, 6.94, 3.71], [3.9, 7.93, 2.39], [7.23, 6.4, 2.31], [5.59, 3.96, 6.96], [6.54, 8.93, 3.1], [9.73, 6.57, 2.73], [9.38, 2.71, 1.61], [10.02, 3.36, 5.28], [3.1, 3.55, 2.43], [4.98, 2.18, 2.28], [4.78, 5.37, 8.76], [0.8, 9.34, 6.77], [0.44, 0.28, 4.61], [6.42, 6.27, 10.13], [7.16, 3.37, 5.35], [9.88, 6.33, 8.62], [0.79, 6.43, 0.74], [8.71, 6.29, 0.47], [5.4, 8.2, 8.18], [6.61, 6.22, 7.52], [6.79, 1.74, 7.38], [7.61, 4.07, 1.06], [4.91, 0.13, 6.79], [8.02, 1.98, 9.76], [2.67, 10.22, 5.68], [5.99, 4.61, 3.28], [9.55, 0.46, 0.64]], "Cr": [[1.01, 1.3, 2.23], [1.86, 2.2, 4.34], [8.92, 0.15, 8.12], [2.01, 9.16, 0.81], [5.27, 4.46, 0.98], [4.65, 5.91, 5.77], [8.68, 1.46, 5.44], [3.11, 4.42, 7.42], [2.95, 9.09, 7.72], [4.08, 10.13, 9.42], [8.84, 2.73, 7.46], [1.9, 5.43, 9.08], [6.02, 8.51, 0.61], [8.75, 9.42, 5.84], [4.48, 2.18, 8.32], [0.85, 4.35, 3.09], [3.8, 7.49, 10.02], [1.16, 6.67, 6.68], [7.25, 2.41, 3.14], [8.58, 0.4, 3.19], [5.61, 2.15, 0.05], [9.6, 4.06, 9.51], [0.04, 9.07, 2.5], [4.44, 3.58, 4.69], [2.86, 1.65, 0.48], [9.88, 5.65, 5.05], [7.83, 7.96, 8.75], [4.32, 1.22, 4.35], [4.42, 10.11, 1.74], [8.32, 8.52, 1.53], [7.19, 5.84, 5.08], [9.81, 8.5, 10.0], [6.51, 8.22, 5.85], [3.15, 2.32, 6.41]]}}, "density": {"method": "The volume that VASP's r²SCAN gave after the learned potential's quench.", "known_error": "Against 31 measured amorphous metals it was 3% high on average, and its root-mean-square error in a change was 9%.", "g_per_cm3": 7.65}}